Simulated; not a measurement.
{"formula": "Ba3(AsO4)2", "space_group": "R-3m", "property": "infrared spectrum", "method": {"name": "r²SCAN, from the harmonic vibrations at Γ and the Born charges", "program": "dft", "known_error": "In our tests of r²SCAN on 200 measured infrared and Raman lines of 41 crystals, half of the frequencies were within 1.6% and nine in ten within 7%, soft ones worst, but no intensity was compared with a measurement."}, "notes": ["By symmetry, the optical modes are 5A1g + 6Eg, seen in Raman spectra alone; 5A2u + 6Eu, seen in infrared spectra alone; and A1u + A2g, seen in neither.", "The lines are at their harmonic, transverse frequencies. Stability away from Γ wasn't calculated. Intensities are areas, averaged over directions and for a mole of the formula as it's written. A relative one has the largest as 100, and is null where symmetry forbids the line. Brackets give the direction of the field that is absorbed. Only the main shares of the kinetic energy are given. A line with no motion named may still stretch bonds.", "The remaining notes are on the crystal's structure and ground state.", "The gap in r²SCAN is typically 20 to 30% too narrow, by our tests."], "values": {"infrared_active_lines": 11, "strongest_line_cm-1": 783, "its_intensity_km_per_mol": 2390, "total_intensity_km_per_mol": 6898, "highest_polar_longitudinal_frequency_cm-1": 890, "lines": [{"frequency_cm-1": 50, "symmetry": "Eu (⊥ c)", "relative_intensity": 8, "raman_active": false, "kinetic_energy": "Ba 66%, O 30%"}, {"frequency_cm-1": 102, "symmetry": "A1g", "relative_intensity": null, "raman_active": true, "kinetic_energy": "Ba 88%"}, {"frequency_cm-1": 102, "symmetry": "Eu (⊥ c)", "relative_intensity": 26, "raman_active": false, "kinetic_energy": "Ba 58%, O 27%, As 15%"}, {"frequency_cm-1": 104, "symmetry": "Eg", "relative_intensity": null, "raman_active": true, "kinetic_energy": "Ba 87%"}, {"frequency_cm-1": 109, "symmetry": "A2g", "relative_intensity": null, "raman_active": false, "kinetic_energy": "O 100%", "motion": "turns AsO₄ groups"}, {"frequency_cm-1": 122, "symmetry": "Eg", "relative_intensity": null, "raman_active": true, "kinetic_energy": "As 45%, O 42%", "motion": "shifts AsO₄ groups"}, {"frequency_cm-1": 131, "symmetry": "A1u", "relative_intensity": null, "raman_active": false, "kinetic_energy": "O 100%", "motion": "turns AsO₄ groups"}, {"frequency_cm-1": 141, "symmetry": "A2u (∥ c)", "relative_intensity": 0, "raman_active": false, "kinetic_energy": "Ba 99%"}, {"frequency_cm-1": 151, "symmetry": "A2u (∥ c)", "relative_intensity": 18, "raman_active": false, "kinetic_energy": "Ba 41%, As 34%, O 25%", "motion": "shifts AsO₄ groups"}, {"frequency_cm-1": 166, "symmetry": "A1g", "relative_intensity": null, "raman_active": true, "kinetic_energy": "As 56%, O 33%", "motion": "shifts AsO₄ groups"}, {"frequency_cm-1": 173, "symmetry": "Eu (⊥ c)", "relative_intensity": 10, "raman_active": false, "kinetic_energy": "O 78%, Ba 15%", "motion": "turns AsO₄ groups"}, {"frequency_cm-1": 181, "symmetry": "Eg", "relative_intensity": null, "raman_active": true, "kinetic_energy": "O 98%", "motion": "turns AsO₄ groups"}, {"frequency_cm-1": 317, "symmetry": "Eg", "relative_intensity": null, "raman_active": true, "kinetic_energy": "O 99%", "motion": "bends AsO₄ groups"}, {"frequency_cm-1": 341, "symmetry": "Eu (⊥ c)", "relative_intensity": 5, "raman_active": false, "kinetic_energy": "O 96%", "motion": "bends AsO₄ groups"}, {"frequency_cm-1": 371, "symmetry": "Eu (⊥ c)", "relative_intensity": 35, "raman_active": false, "kinetic_energy": "O 72%, As 28%", "motion": "bends AsO₄ groups"}, {"frequency_cm-1": 377, "symmetry": "A2u (∥ c)", "relative_intensity": 28, "raman_active": false, "kinetic_energy": "O 75%, As 24%", "motion": "bends AsO₄ groups"}, {"frequency_cm-1": 389, "symmetry": "Eg", "relative_intensity": null, "raman_active": true, "kinetic_energy": "O 76%, As 24%", "motion": "bends AsO₄ groups"}, {"frequency_cm-1": 465, "symmetry": "A1g", "relative_intensity": null, "raman_active": true, "kinetic_energy": "O 86%", "motion": "bends AsO₄ groups"}, {"frequency_cm-1": 781, "symmetry": "Eg", "relative_intensity": null, "raman_active": true, "kinetic_energy": "O 79%, As 21%", "motion": "stretches As–O antisymmetrically"}, {"frequency_cm-1": 783, "symmetry": "Eu (⊥ c)", "relative_intensity": 100, "raman_active": false, "kinetic_energy": "O 79%, As 21%", "motion": "stretches As–O antisymmetrically"}, {"frequency_cm-1": 799, "symmetry": "A2u (∥ c)", "relative_intensity": 29, "raman_active": false, "kinetic_energy": "O 90%", "motion": "stretches As–O"}, {"frequency_cm-1": 813, "symmetry": "A1g", "relative_intensity": null, "raman_active": true, "kinetic_energy": "O 88%", "motion": "stretches As–O"}, {"frequency_cm-1": 822, "symmetry": "A1g", "relative_intensity": null, "raman_active": true, "kinetic_energy": "O 90%", "motion": "stretches As–O"}, {"frequency_cm-1": 836, "symmetry": "A2u (∥ c)", "relative_intensity": 29, "raman_active": false, "kinetic_energy": "O 91%", "motion": "stretches As–O"}]}, "structure": {"cell": {"a": 5.783, "c": 21.291}, "sites": [["Ba", "3a", 0, 0, 0], ["Ba", "6c", 0, 0, 0.2061], ["As", "6c", 0, 0, 0.4071], ["O", "6c", 0, 0, 0.3279], ["O", "18h", 0.1595, 0.8405, 0.5659]], "relaxed_in": "r²SCAN", "starting_structure": "a measured one from the Crystallography Open Database"}, "ground_state": {"method": "r²SCAN", "program": "dft", "energy_above_hull_meV_per_atom": 0, "magnetic_order": "none"}, "notes_on_the_results": {"notes": ["The Born charges, as means over directions and each element's atoms, are 2.81 for Ba, 3.31 for As and −1.88 for O."]}, "run_times": {"this_property": ["r²SCAN DFPT Γ-point phonons, permittivity and Born charges with their ground state (13 atoms, 4×4×4 k-mesh, 4×4×4 k-mesh for the density and further k-points of its own for the field's response): 24 s on 16 vCPUs (AMD EPYC)."]}}